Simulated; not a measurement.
{"formula": "PdSn4As2", "space_group": "C2/m", "property": "optical response and colour of a metal", "method": {"name": "r²SCAN+rVV10", "program": "dft", "known_error": "In our tests on 21 metals, its reflectance near 633 nm missed the measured one by 4 percentage points in the median, but by 19 to 28 in copper, TiN and AuAl₂, and in an earlier test by 38 in VN."}, "notes": ["The spectrum is that of independent particles, without local fields or spin–orbit coupling. The free electrons' damping isn't calculated, but taken as 0.1 eV. The transitions between bands are smeared by 0.1 eV, and their lifetimes, which would smooth peaks and dips, are left out.", "A reflectance is a flat surface's at normal incidence, and the colour is that of its mirror reflection in daylight. They and ε are means over polarisations. The film is free-standing and has that mean ε, and the sunlight is AM1.5G. The sphere is far smaller than the wavelength, and a value for a range is a mean over photon energy. The dip is the lowest clear local minimum from 390 to 750 nm, and its place is only rough.", "The lowest plasmon is taken as the first energy at which ε₁ rises through zero with an ε₂ under 2, or under 5 if that zero is sharp. The strongest peak of energy loss can lie far higher. Over 8 eV ε₁ often grazes zero, so the plasmon can be many eV wide, and another zero could have counted. Its energy hasn't been tested against measurement."], "values": {"unscreened_plasma_energy_of_free_electrons_eV": 4.51, "least_unscreened_plasma_energy_over_polarisations_eV": 1.83, "polarisation_of_plasmon_and_onset": "in the direction in which the crystal conducts best", "lowest_plasmon_eV": 15.05, "interband_onset_eV": null, "reflectance_percent": {"450 nm": 52, "550 nm": 53, "633 nm": 53, "650 nm": 53}, "permittivity_at_633_nm": {"ε1": 5.6, "ε2": 24}, "dip_in_reflectance": {"wavelength_nm": 490, "reflectance_percent": 51}, "interband_ε2": {"0.5 eV": 24, "0.75 eV": 20, "1 eV": 17, "1.25 eV": 17, "1.5 eV": 21, "2 eV": 23, "3 eV": 17, "5 eV": 7.4}, "colour_CIELAB": {"L*": 78, "a*": 1, "b*": 1, "C*": 1}, "sunlight_absorbed_by_an_opaque_piece_percent": 43, "daylight_through_a_10_nm_film_percent": 21, "width_of_hyperbolic_range_eV": 0.82, "absorption_of_a_small_sphere_in_water_um2_per_um3": {"400 to 700 nm": 13, "700 to 1350 nm": 5.8}, "mean_interband_ε2_from_800_to_2500_nm": 19}, "structure": {"cell": {"a": 12.456, "b": 3.957, "c": 7.568, "beta": 109.31}, "sites": [["Pd", "2a", 0, 0, 0], ["Sn", "4i", 0.1225, 0, 0.3535], ["Sn", "4i", 0.3574, 0, 0.0482], ["As", "4i", 0.3493, 0, 0.4022]], "relaxed_in": "r²SCAN+rVV10", "starting_structure": "a calculated one from the Alexandria database"}, "ground_state": {"method": "r²SCAN+rVV10", "program": "dft", "energy_above_hull_meV_per_atom": 70, "magnetic_order": "none"}, "notes_on_the_results": {"notes": ["The free electrons' plasma energy is 4.51 eV (5.9 along b, 4.7 along a and 1.8 perpendicular to the ab plane). The plasmon is given for light polarised in the direction in which the crystal conducts best. That polarisation's ε₁ first rises through zero at 1.76 eV, but with an ε₂ of 13 that is too damped to count as a plasmon. The lowest zero that is sharp, or has little loss, is the plasmon at 15.05 eV.", "Up to 8 eV, the mean ε₂ of the transitions between bands has a local peak of 23 at 2.0 eV. For light polarised in the direction in which the crystal conducts best, the ε₂ of the transitions between bands is already over 1 at 0.3 eV, the lowest energy that is looked at, so no onset is given. A clear window, in which it stays under 1 just above the plasmon, is looked for only where the plasmon lies under 5 eV.", "At 633 nm, by axis, ε is −1.1 + 14i along b, 4.9 + 29i nearly perpendicular to the bc plane and 13 + 28i at 3° from c. Depending on the polarisation, the reflectance runs from 49 to 57%, a contrast of 8 points.", "The absorption of a small sphere of it in water has no strong, clear peak between 0.5 and 5 eV, but rises to 69 μm² per μm³ by 5 eV. The sphere's plasmon needs ε₁ near −3.5 and a small ε₂.", "From 0.40 eV to 1.22 eV the crystal is hyperbolic: ε₁ is negative for one polarisation and positive for another, and in both larger in size than ε₂. The loss matters least at 0.84 eV, where ε is −42 + 21i along b and 28 + 14i perpendicular to the ab plane. Its lower end is set by the positive ε₁, and just beyond it ε is 15 + 16i perpendicular to the ab plane. Its upper end is set by the negative ε₁, and just beyond it ε is −13 + 13i along b.", "The remaining notes are on the crystal's structure and ground state.", "The crystal's relaxation began in space group P-1 with 7 atoms in the primitive cell, and ended within 0.03 Å of the higher symmetry of space group C2/m."]}, "run_times": {"this_property": ["r²SCAN+rVV10 single point with independent-particle optics (7 atoms, 378 k-points, 108 bands, k·p interpolation between the k-points): 38 s on 16 vCPUs (AMD EPYC)."]}}